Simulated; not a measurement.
{"formula": "CrRu3Si2", "space_group": "P4/mmm", "property": "Mössbauer parameters", "of": {"nucleus": "99Ru"}, "method": {"name": "r²SCAN", "program": "dft", "known_error": "In our tests its isomer shifts missed 11 measured ones by 0.06 mm/s on average, of a range of 1.9."}, "notes": ["The parameters are for atoms at rest. Velocities are for the γ ray of 89.4 keV. The coupling is eQVzz, for the excited level's tabulated quadrupole moment Q of +231 mb (Stone, IAEA, INDC(NDS)-0833, 2021). A site's number counts its element's sites in the structure's order.", "The hyperfine field rests on the calculated magnetic order, leaves out its orbital and dipolar parts, which can be as large, and isn't given as a value. In our tests on two oxides, with parallel spins, it was 0.9 and 2.9 times the measured one.", "The isomer shift is against Ru metal, from the density at the nucleus by a straight line that is fitted to the measured shifts of 11 sites. Four of those are complex ions, which we calculated in salts of our own choice. We haven't compared this nucleus's calculated couplings with measured ones.", "The gradients are those of the magnetic state, whose order, uneven filling of the orbitals or slight distortion can give a site a gradient or an asymmetry that the structure's symmetry forbids.", "The remaining notes are on the crystal's structure and ground state.", "r²SCAN puts the magnetic metals Cr, Fe and Co too low in energy beside many of their compounds, so one that has been made can seem unstable, most of all where that element is among its competing phases.", "r²SCAN can give a metal moments that are too large, or that the real one lacks, and can choose the wrong order."], "values": {"sites": {"Ru1": {"isomer_shift_mm_per_s": -0.45, "quadrupole_coupling_mm_per_s": -0.17, "Vzz_1e21_V_per_m2": -2.21, "asymmetry": 0, "Vzz_axis": "along c", "contact_hyperfine_field_T": null}, "Ru2": {"isomer_shift_mm_per_s": -0.25, "quadrupole_coupling_mm_per_s": 0.08, "Vzz_1e21_V_per_m2": 1.05, "asymmetry": 0, "Vzz_axis": "along c", "contact_hyperfine_field_T": null}}, "mean_isomer_shift_mm_per_s": -0.32}, "structure": {"cell": {"a": 2.905, "c": 9.024}, "sites": [["Cr", "1a", 0, 0, 0], ["Ru", "1d", 0.5, 0.5, 0.5], ["Ru", "2h", 0.5, 0.5, 0.1836], ["Si", "2g", 0, 0, 0.3346]], "relaxed_in": "r²SCAN", "starting_structure": "a calculated one from the Alexandria database"}, "ground_state": {"method": "r²SCAN", "program": "dft", "energy_above_hull_meV_per_atom": 97, "magnetic_order": "antiferromagnetic"}, "notes_on_the_results": {"notes": ["At Ru1 the calculation gives a contact hyperfine field of zero.", "At Ru2 the calculation gives a contact hyperfine field of zero.", "By Löwdin's projections, Ru1's d orbitals hold 7.58 electrons, and dxy + dx²−y² − (dxz + dyz)/2 − dz² is +0.03, with z along the axis of Vzz; Ru2's d orbitals hold 7.51 electrons, and dxy + dx²−y² − (dxz + dyz)/2 − dz² is −0.01, with z along the axis of Vzz. These counts move charge from anions to cations, so they compare only between sites with like neighbours, and to about 0.03 electron. A positive imbalance makes Vzz more positive, but uneven p orbitals, which aren't counted, often outweigh it."]}, "run_times": {"this_property": ["r²SCAN single point with electric field gradients, 2 runs (12 atoms, spin-polarised): 12 s (576 k-points) and 25 s (1,600 k-points) on 16 vCPUs (AMD EPYC).", "r²SCAN single point (12 atoms, 576 k-points, spin-polarised): 17 s on 16 vCPUs (AMD EPYC).", "Together these used 14 vCPU-minutes."]}}